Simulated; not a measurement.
{"formula": "Li4GeO4", "space_group": "Cmcm", "property": "surface energy and band edges", "of": {"face": "(1 1 1)", "termination": "Li, with O at 0.87 Å and 2 Li at 1.16 Å beneath it as cut"}, "method": {"name": "r²SCAN on a slab, with HSE06 for the band edges that are marked so", "program": "dft", "known_error": "In our tests on ten faces, ionisation energies were on average 0.4 eV off in HSE06 and 0.8 in r²SCAN, and up to 1.1 and 1.7 too low (MgO), and seven faces' affinities 0.3 and 0.4 eV off on average, and up to 0.9 and 1.2; the surface energy is untested."}, "notes": ["The band edges are the crystal's own, and leave out the face's states in the gap.", "The cut isn't flat, but goes round some atoms.", "The cut breaks 23.3 Li–O (1.90 to 2.11 Å) bonds per nm², for the two new faces together.", "The slab is bare and stoichiometric. A learned potential (PET-OMat) chose its cut and starting positions, from which r²SCAN relaxed it, with its middle held. A reconstruction may have been missed.", "The remaining notes are on the crystal's structure and ground state.", "The gap in r²SCAN is typically 20 to 30% too narrow, by our tests."], "caution": "Some of these results are doubtful; see the notes after them.", "values": {"surface_energy_J_per_m2": 0.9, "ionisation_energy_eV": 5.17, "electron_affinity_eV": 0.12, "ionisation_energy_hse06_eV": 5.96, "electron_affinity_hse06_eV": -0.23, "gap_at_face_eV": 4.24, "filled_surface_states_above_valence_top_eV": 0.19, "empty_surface_states_below_conduction_bottom_eV": 0.62, "tensile_surface_stress_averaged_over_directions_N_per_m": -0.2, "outer_atoms_move_out_from_slab_middle_A": {"Li": -0.42}}, "structure": {"cell": {"a": 7.754, "b": 7.307, "c": 6.038}, "sites": [["Li", "8e", 0.1612, 0, 0], ["Li", "8g", 0.1474, 0.2721, 0.25], ["Ge", "4c", 0, 0.6601, 0.25], ["O", "8f", 0, 0.2042, 0.5067], ["O", "8g", 0.1951, 0.5366, 0.25]], "relaxed_in": "r²SCAN", "starting_structure": "a measured one from the Crystallography Open Database", "slab": {"atoms": 90, "thickness_A": 20.0, "surface_cell": {"a": 5.33, "b": 8.05, "gamma": 87.7}}}, "ground_state": {"method": "r²SCAN", "program": "dft", "energy_above_hull_meV_per_atom": 0, "magnetic_order": "none"}, "notes_on_the_results": {"notes": ["The lowest of the face's empty states lies only 0.75 eV under the vacuum level, and so may reach well outside the face.", "Another cut of this face gives 0.95 J/m².", "The remaining notes are on the crystal's structure and ground state.", "Learned potentials relaxed some other structures of this formula and put them higher, and DFT didn't calculate them, so one may still be lower."]}, "run_times": {"this_property": ["The learned potential PET-OMat, first guess at the structure, which DFT may not use (18 atoms): 9 s on 4 vCPUs (Intel Xeon).", "The learned potential PET-OMat, screening and relaxations of candidate slabs, 3 runs (at most 128 atoms): from 95 s (1 face) to 3.9 min (12 faces) on 16 vCPUs, summing to 7.8 min.", "r²SCAN relaxation in a fixed cell, 7 runs (cell with vacuum): from 12 s (36 atoms, 12 k-points, 4 steps) to 2.1 min (144 atoms, 8 k-points, 6 steps) on 16 vCPUs, summing to 5.3 min.", "r²SCAN relaxation in a fixed cell (90 atoms, 8 k-points, cell with vacuum, 5 steps): 5 s on one H100 GPU.", "r²SCAN single point, 6 runs: from 12 s (18 atoms, 80 k-points) to 70 s (54 atoms, 12 k-points, cell with vacuum) on 4 vCPUs (Intel Xeon), summing to 2.8 min.", "r²SCAN single point, 9 runs (cell with vacuum): from 9 s (54 atoms, 6 k-points) to 73 s (144 atoms, 8 k-points) on 16 vCPUs, summing to 4.5 min.", "r²SCAN single point with band energies, 4 runs (cell with vacuum): from 40 s (54 atoms, 16 k-points, bands at 22 k-points) to 2.1 min (90 atoms, 12 k-points, bands at 29 k-points) on 16 vCPUs (Intel Xeon), summing to 5.9 min.", "r²SCAN single point with band energies, 2 runs (18 atoms, bands at 1 k-point): 8 s (32 k-points) and 8 s (48 k-points) on 4 vCPUs (Intel Xeon).", "HSE06 single point (18 atoms, 32 k-points): 12 s on 16 vCPUs (AMD EPYC).", "HSE06 single point, 4 runs (cell with vacuum): from 26 s (36 atoms, 6 k-points) to 1.9 min (90 atoms, 3 k-points) on 16 vCPUs (Intel Xeon), summing to 5.2 min.", "Together these used 7.9 vCPU-hours and 5 s of an H100.", "These runs were for 4 cuts of its faces together."]}}